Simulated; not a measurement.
{"formula": "Ba5Ta2O9Cl2", "space_group": "P6_3/mmc", "property": "refractive index and optical absorption", "method": {"name": "r²SCAN by independent particles, moved to HSE06's gap, without excitons, local fields, phonons or spin–orbit coupling", "program": "dft", "known_error": "In our tests on 54 crystals with direct gaps over 1.2 eV, it missed the refractive index measured below the gap by 3% on average, while Abbe numbers were about a quarter too high, and absorption near the edge was often only half the measured."}, "notes": ["The onsets share the error of HSE06's gap. In our tests on 35 oxides of early transition metals to which it gave over 4 eV, HSE06's gap was always wider than the measured one, mostly an edge of absorption, by 1.0 eV on average.", "The remaining notes are on the crystal's structure and ground state.", "In a wide-gap oxide of Ti, V, Nb, Ta, Mo or W, the gap in r²SCAN is typically 0 to 15% below the measured edge of absorption, by our tests."], "values": {"refractive_index_at_long_wavelengths": 1.82, "electronic_permittivity": 3.31, "refractive_index_at_589_nm": 1.85, "refractive_index_at_589_nm_by_polarisation": {"across c": 1.85, "along c": 1.84}, "birefringence_at_long_wavelengths": 0.01, "birefringence_at_589_nm": 0.013, "abbe_number": 39, "onset_of_direct_absorption_at_1_per_μm_eV": 5.71, "onset_above_band_gap_eV": 0.72, "onset_of_direct_absorption_at_10_per_μm_eV": 6.13, "direct_absorption_at_589_nm_per_μm": 0, "efficiency_of_an_ideal_solar_cell_0.5_μm_thick_by_direct_absorption_percent": 0.0}, "structure": {"cell": {"a": 5.966, "c": 24.959}, "sites": [["Ba", "2c", "1/3", "2/3", 0.25], ["Ba", "4f", "1/3", "2/3", 0.0822], ["Ba", "4f", "1/3", "2/3", 0.6725], ["Ta", "4e", 0, 0, 0.1898], ["O", "6h", 0.852, 0.704, 0.25], ["O", "12k", 0.1628, 0.3256, 0.1557], ["Cl", "4f", "1/3", "2/3", 0.5473]], "relaxed_in": "r²SCAN", "starting_structure": "a measured one from the Crystallography Open Database"}, "ground_state": {"method": "r²SCAN", "program": "dft", "energy_above_hull_meV_per_atom": 0, "magnetic_order": "none"}, "notes_on_the_results": {"notes": ["Every transition is moved up by 0.83 eV, which makes the least direct gap 4.99 eV, as in HSE06. That is also its band gap.", "The transition across r²SCAN's least direct gap, at Γ, is forbidden or nearly so: its Kane energy 2|p|²/m is under 0.01 eV. The first transition at that point whose mean Kane energy is 1 eV or more lies 1.07 eV higher.", "Direct absorption that is under 1 per μm, but can still matter in a thick piece, begins at the least direct gap of 4.99 eV.", "Some polarisation reaches 1 per μm at 5.66 eV, and at 5.75 eV all of them do, a spread of 0.09 eV. By axis, it is first reached at 5.75 eV across c and 5.66 eV along c.", "Up to 12 eV, the mean ε₂, smoothed by 0.1 eV, has peaks of 2.8 at 6.5 eV, 4.5 at 9.3 eV and 3.7 at 11.3 eV."]}, "run_times": {"this_property": ["HSE06 single point with band energies (36 atoms, 16 k-points, bands at 4 k-points): 64 s on 16 vCPUs (AMD EPYC).", "r²SCAN single point with independent-particle optics (36 atoms, 50 k-points, 359 bands, k·p interpolation between the k-points): 4.3 min on 4 vCPUs (AMD EPYC).", "r²SCAN single point with independent-particle optics (36 atoms, 50 k-points, 1 k-point for the optics, 145 empty bands): 26 s on 16 vCPUs (AMD EPYC).", "Together these used 41 vCPU-minutes."]}}